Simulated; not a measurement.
{"formula": "La2NiRhZn4", "space_group": "Amm2", "property": "surface energy and work function", "of": {"face": "(1 0 0)", "terminations": ["Zn, with LaNi at 1.45 Å beneath it as cut", "Zn, with LaRh at 1.58 Å beneath it as cut"]}, "method": {"name": "r²SCAN on a slab", "program": "dft", "known_error": "In our r²SCAN tests, work functions were 0.2 eV too low on average and up to 0.7 (37 faces of 16 crystals), and five elements' mean surface energies within 21% of measurement; compounds' are untested."}, "notes": ["The slab has no spin, so any moment that Ni would take up at the face is left out.", "The surface stress is rough: in our test on one face of a metal, it went from 0.8 to 1.9 N/m with the mesh and the thickness.", "The cut breaks 19.9 La–Zn (3.19 to 3.27 Å), 14.9 Zn–Zn (2.78 to 3.28 Å), 5.0 La–La (3.96 Å), 5.0 Ni–Zn (2.53 Å) and 5.0 Rh–Zn (2.67 Å) bonds per nm², for the two new faces together.", "The slab's two sides differ, so its energy and stress are their means, and any pair of numbers is in the order of the terminations.", "The slab is bare and stoichiometric. A learned potential (PET-OMat) chose its cut and starting positions, from which r²SCAN relaxed it, with its middle held. A reconstruction may have been missed, and no other thickness was tried."], "values": {"mean_surface_energy_J_per_m2": 1.18, "work_function_eV": [3.96, 3.83], "mean_tensile_surface_stress_averaged_over_directions_N_per_m": 0.7, "outer_atoms_move_out_from_slab_middle_A": [{"Zn": -0.17}, {"Zn": -0.13}]}, "structure": {"cell": {"a": 7.584, "b": 4.081, "c": 9.837}, "sites": [["La", "2a", 0, 0, 0], ["La", "2b", 0.5, 0, 0.1142], ["Ni", "2a", 0, 0, 0.268], ["Rh", "2b", 0.5, 0, 0.8479], ["Zn", "4c", 0.1909, 0, 0.7179], ["Zn", "4c", 0.2919, 0, 0.3934]], "relaxed_in": "r²SCAN", "starting_structure": "a calculated one from the Open Quantum Materials Database", "slab": {"atoms": 16, "thickness_A": 15.2, "surface_cell": {"a": 4.08, "b": 5.33, "gamma": 67.5}}}, "ground_state": {"method": "r²SCAN", "program": "dft", "energy_above_hull_meV_per_atom": 12, "magnetic_order": "none"}, "notes_on_the_results": {"notes": ["Another cut of this face gives 1.23 J/m², as the mean of its two sides."]}, "run_times": {"this_property": ["The learned potential PET-OMat, first guess at the structure, which DFT may not use (8 atoms): 9 s on 4 vCPUs (AMD EPYC).", "The learned potential PET-OMat, screening and relaxations of candidate slabs, 3 runs (at most 112 atoms): from 25 s (1 face) to 4.3 min (13 faces) on 16 vCPUs (AMD EPYC), summing to 5.3 min.", "r²SCAN relaxation in a fixed cell, 5 runs (cell with vacuum): from 45 s (24 atoms, 45 k-points, 5 steps) to 3.0 min (48 atoms, 25 k-points, 7 steps) on 16 vCPUs (Intel Xeon), summing to 8.9 min.", "r²SCAN single point, 10 runs: from 27 s (8 atoms, 1,764 k-points) to 2.6 min (48 atoms, 56 k-points, cell with vacuum) on 16 vCPUs (Intel Xeon), summing to 14 min.", "Together these used 7.5 vCPU-hours.", "These runs were for 5 cuts of its faces together."]}}